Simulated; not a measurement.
{"formula": "NaP2TeO8", "space_group": "C2/m", "property": "relaxed structure and formation energy", "method": {"name": "r²SCAN", "program": "dft", "known_error": "On oxides and halides in our tests, it missed measured formation enthalpies by 0.07 eV per atom and volumes by 1% on average. Its competing phases and elements may have used any of our builds. Put on one zero, their energies agreed within 0.13 meV per atom in nine of ten, but about one magnetic run in fifty ended in another state."}, "notes": ["A learned potential took the relaxation's first steps, and DFT finished it. No distortion of lower symmetry was looked for, except any that an order of spins or orbitals brings, so the crystal may be unstable against one.", "The values with spin–orbit coupling rest on a further run, with no atom moved. All the others leave it out.", "The hull is built from a list of measured and predicted phases of these elements, in the same method. Most of those were relaxed by a learned potential and then loosely by DFT, which in a few left the potential's cell as it was.", "The states at the Fermi level are averaged over about 0.1 eV.", "A label such as O1 counts that element's sites, in the structure's order.", "Our list of phases has no other structure of this formula, so none was compared."], "caution": "Some of these results are doubtful; see the notes after them.", "structure": {"cell": {"a": 8.108, "b": 5.318, "c": 7.403, "beta": 90.26}, "sites": [["Na", "2a", 0, 0, 0], ["P", "4i", 0.3543, 0, 0.2786], ["Te", "2c", 0, 0, 0.5], ["O", "4i", 0.2474, 0, 0.4539], ["O", "4i", 0.2659, 0, 0.1049], ["O", "8j", 0.0289, 0.2637, 0.7019]], "relaxed_in": "r²SCAN", "before_relaxation": {"source": "a calculated one from the Alexandria database", "space_group": "C2/m", "cell": {"a": 8.284, "b": 5.364, "c": 7.662, "beta": 91.45}, "sites": [["Na", "2a", 0, 0, 0], ["P", "4i", 0.3482, 0, 0.2825], ["Te", "2c", 0, 0, 0.5], ["O", "4i", 0.2437, 0, 0.4513], ["O", "4i", 0.2607, 0, 0.1112], ["O", "8j", 0.0363, 0.2635, 0.6984]]}}, "values": {"formation_energy_eV_per_atom": -1.875, "energy_above_hull_meV_per_atom": 79, "cohesive_energy_eV_per_atom": 4.61, "band_gap_eV": 0.0, "states_at_fermi_level_per_eV_per_atom": 0.16, "unenhanced_sommerfeld_coefficient_mJ_per_K2_per_mol_of_atoms": 0.38, "density_g_per_cm3": 3.54, "volume_Å3_per_atom": 13.3, "magnetic_order": "none", "formation_energy_with_spin_orbit_eV_per_atom": -1.868, "band_gap_with_spin_orbit_eV": 0.0, "states_at_fermi_level_with_spin_orbit_per_eV_per_atom": 0.16, "dimensions_of_bonding": 3, "is_polar": false, "nearest_neighbours_Å": {"P–O": 1.47, "Te–O": 2.04, "Na–O": 2.29}, "neighbours": {"Na": "6 O (2 at 2.29 and 4 at 2.63 Å, the nearest two 180° apart)", "P": "4 O (1 at 1.47, 1 at 1.56 and 2 at 1.58 Å)", "Te": "6 O (2 at 2.04 and 4 at 2.06 Å) [TeO₆ octahedron, angles 86 to 94°]", "O1": "1 P at 1.56 Å and 1 Te at 2.04 Å (P–O–Te 134°)", "O2": "1 P at 1.47 Å and 1 Na at 2.29 Å", "O3": "1 P at 1.58 Å, 1 Te at 2.06 Å (P–O–Te 132°) and 1 Na at 2.63 Å"}, "lowest_mixture_of_other_formulas": [{"formula": "P2Te2O9", "space_group": "Cc", "share_of_atoms": 0.542, "formation_energy_eV_per_atom": -1.753, "structure_is_from": "the Materials Project"}, {"formula": "NaPO3", "space_group": "P-1", "share_of_atoms": 0.417, "formation_energy_eV_per_atom": -2.407, "structure_is_from": "the Materials Project"}, {"formula": "O2", "space_group": "C2/m", "share_of_atoms": 0.042, "formation_energy_eV_per_atom": -0.028, "structure_is_from": "the Materials Project"}], "energy_above_that_mixture_meV_per_atom": 79}, "notes_on_the_results": {"notes": ["Through its 6 O, Na shares edges with 2 Te, and corners with 6 P. Through its 4 O, P shares corners with 3 Na and 3 Te. Through its 6 O, Te shares edges with 2 Na, and corners with 6 P.", "The formation energy is relative to bcc Na, black P (measured enthalpies usually start from red P or else from white P, which lies higher), trigonal Te and O₂ molecules.", "No moments survive from a start with parallel spins.", "Its Fermi level lies about 0.7 eV above a gap of about 0.6 eV, with 1 electron between them for every 12 atoms, and about 0.4 eV below a gap of about 3.6 eV, with 1 hole between them for every 12 atoms.", "By the formula's charges, its Te has a partly filled s shell, so in the real crystal those ions may split into two valences and open a gap. In our tests BaBiO₃, SrBiO₃ and BiO₂ were metals with one Bi site, but had gaps in lower forms with two."]}, "run_times": {"relaxation_and_ground_state": ["The learned potential PET-MAD, first guess at the structure, which DFT may not use (12 atoms): 13 s on 4 vCPUs (Intel Xeon).", "r²SCAN single point, 3 runs (12 atoms): from 15 s (120 k-points, light settings) to 31 s (120 k-points, spin-polarised, light settings) on 4 vCPUs (Intel Xeon), summing to 67 s.", "r²SCAN single point (12 atoms, 576 k-points): 15 s on 16 vCPUs (Intel Xeon).", "r²SCAN relaxation (12 atoms, 240 k-points, 8 steps): 10 s on 16 vCPUs (Intel Xeon).", "r²SCAN single point with band energies (12 atoms, 288 k-points, bands at 369 k-points): 16 s on 16 vCPUs (Intel Xeon).", "r²SCAN single point with density of states (12 atoms, 147 k-points, 1,176-point k-mesh for the density of states): 10 s on 16 vCPUs (Intel Xeon).", "r²SCAN+SOC single point with density of states (12 atoms, 147 k-points, 1,176-point k-mesh for the density of states): 34 s on 16 vCPUs (Intel Xeon).", "Together these used 28 vCPU-minutes."]}}